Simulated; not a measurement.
{"formula": "Cr3C", "space_group": "Pnma", "property": "a calculation that gave no result", "of": {"calculation": "a search for hops in a learned potential", "settings": {"ion": "C", "by": "vacancy"}}, "method": {"name": "a search for hops in a learned potential, for the crystal as relaxed in r²SCAN", "program": "UPET 0.3.1, and the DFT code"}, "notes": ["The remaining notes are on the crystal's structure and ground state.", "r²SCAN puts the magnetic metals Cr, Fe and Co too low in energy beside many of their compounds, so one that has been made can seem unstable, most of all where that element is among its competing phases.", "r²SCAN can give a metal moments that are too large, or that the real one lacks, and can choose the wrong order."], "structure": {"cell": {"a": 5.195, "b": 6.581, "c": 4.56}, "sites": [["Cr", "4c", 0.0272, 0.25, 0.1538], ["Cr", "8d", 0.1764, 0.0571, 0.6594], ["C", "4c", 0.3744, 0.25, 0.9326]], "relaxed_in": "r²SCAN", "starting_structure": "a calculated one from the Materials Project"}, "ground_state": {"method": "r²SCAN", "program": "dft", "energy_above_hull_meV_per_atom": 113, "magnetic_order": "ferrimagnetic"}, "notes_on_the_results": {"notes": ["No barrier is given for C by vacancies, since the search in the learned potential failed to reach the saddle of a hop that may decide the barrier. So DFT had no sound path to calculate. The search ran in the learned potential PET-OMat, in a supercell of 64 atoms that repeats every 9.1 Å, with the crystal's lattice held. The vacancy and its saddles were then relaxed again in a cell of 256 atoms (13.8 Å), whose energies are given. Energies are counted from the vacancy's lowest form. The lowest hops are one of 3.89 Å in the ac plane, with its saddle at 3.02 eV; one of 3.09 Å in the ac plane, at 3.13 eV; one of 3.59 Å, at 3.51 eV; one of 4.21 Å along ⟨122⟩, at 3.86 eV; one of 5.13 Å, at 3.90 eV. Of 7 candidate hops, 6 were followed to a saddle. As the potential relaxes them, without DFT, the hops that it followed to a saddle cross the crystal along a at 3.02 eV, which is at best an upper limit. That figure doesn't count as a value. Halfway along, and roughly relaxed by the potential in the smaller cell, one hop whose saddle wasn't reached lies at 3.61 eV. The search broke down there, so that is no result. Its band had its highest image at 32.37 eV when given up, which is no result either. Every barrier, place, length and energy here, but the perfect crystal's, comes from structures that the learned potential relaxed and DFT didn't. Fixed settings of the search for hops, unless a run says otherwise: BFGS relaxes the defect's forms to 0.015 eV/Å or for 150 steps, whichever comes first. Each hop is first relaxed halfway along, in up to 5 of the roomiest ways past the atoms in between. Only hops that may bear on a barrier, and a few more, get a band, by one of those ways. Another way gets one only if its middle lies below that band's top, so a lower way can be missed. A band starts with 5 to 9 images between its ends, and has springs of 1 eV/Å² and the improved tangent. FIRE moves it to 0.3 eV/Å or for 25 steps, and then, with its top image climbing and looser limits for the others, to 0.04 eV/Å or for 80 steps. A band that passes a resting place is split there. A top image that hasn't settled is then moved on its own, by BFGS. A hop is given up if its ends relax to other places, if over 0.12 eV/Å is left on its top image, or if an atom jumps over 2.2 Å between images. In a larger cell BFGS relaxes each form and saddle to 0.01 eV/Å or for 110 steps, with a saddle kept from moving along its band. Any band still running 120 minutes into the search is stopped, and so is any relaxation at 180 minutes. Within one search, any second potential only recalculates the energies, with no atom moved, and its figures aren't given here."]}, "run_times": {"this_calculation": ["The learned potential PET-OMat, relaxations and nudged elastic bands for a vacancy's hops, then single points of the smaller cell in MACE-MPA-0 (63 atoms, at least 6 paths, minima and saddles relaxed again with 255 atoms): 37 min on 16 vCPUs (AMD EPYC)."]}}